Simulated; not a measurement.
{"formula": "C6H12N5NaO5", "space_group": "P-1", "property": "Bader charges", "method": {"name": "r²SCAN+rVV10, with Bader's analysis of the density", "program": "our DFT code", "known_error": "In our tests on over 100 crystals, our DFT code's and VASP's mean charges of an element differed by 0.01 e in the median, and by about 0.3 e at most, in perchlorates, where our DFT code's match a calculation with all the electrons."}, "notes": ["Sites are numbered by element in the order of the structure's list, and are given only where an element's atoms differ by 0.05 e or more.", "A Bader charge is not an oxidation state: in a salt it's usually smaller, and in an alloy it also counts how the atoms share the space.", "Our own script averages the atoms' charges, and gives any maximum of the density on a bond between two like atoms of a non-metal or metalloid to those atoms.", "The remaining notes are on the crystal's structure and ground state.", "In a crystal of molecules, the gap in r²SCAN+rVV10 was typically 35 to 45% narrower than by G₀W₀ in our tests."], "structure": {"cell": {"a": 6.812, "b": 7.227, "c": 12.032, "alpha": 79.56, "beta": 83.66, "gamma": 65.34}, "sites": [["Na", "2i", 0.0545, 0.1639, 0.0587], ["C", "2i", 0.136, 0.7056, 0.6292], ["C", "2i", 0.2499, 0.7546, 0.5356], ["C", "2i", 0.4115, 0.2237, 0.5535], ["C", "2i", 0.4362, 0.5982, 0.7411], ["C", "2i", 0.4446, 0.3551, 0.3505], ["C", "2i", 0.464, 0.7259, 0.5436], ["O", "2i", 0.119, 0.58, 0.819], ["O", "2i", 0.1251, 0.6317, 0.1124], ["O", "2i", 0.1655, 0.9117, 0.2191], ["O", "2i", 0.2509, 0.9202, 0.9343], ["O", "2i", 0.3264, 0.3062, 0.0035], ["N", "2i", 0.1581, 0.1746, 0.6534], ["N", "2i", 0.2132, 0.2311, 0.5477], ["N", "2i", 0.2291, 0.628, 0.7305], ["N", "2i", 0.3155, 0.1346, 0.7209], ["N", "2i", 0.478, 0.1636, 0.6603], ["H", "2i", -0.0292, 0.7249, 0.6266], ["H", "2i", 0.0304, 0.5803, 0.1628], ["H", "2i", 0.0567, 0.8898, 0.2749], ["H", "2i", 0.1549, 0.7263, 0.1506], ["H", "2i", 0.1681, 0.8155, 0.4566], ["H", "2i", 0.2813, -0.0008, 0.8643], ["H", "2i", 0.2934, 0.882, 0.2624], ["H", "2i", 0.2757, 0.4213, 0.0472], ["H", "2i", 0.2792, 0.3776, 0.9276], ["H", "2i", 0.2783, 0.385, 0.3392], ["H", "2i", 0.3941, 0.8362, 0.965], ["H", "2i", 0.4977, 0.5352, 0.8248]], "relaxed_in": "r²SCAN+rVV10", "starting_structure": "a measured one from the Crystallography Open Database"}, "values": {"mean_charges_e": {"Na": 0.89, "C": 0.33, "O": -1.16, "N": -0.51, "H": 0.46}, "charges_of_unlike_sites_e": {"C1": 0.44, "C2": 0.03, "C3": 1.02, "C4": 0.44, "C5": 0.04, "C6": 0.03, "O1": -0.7, "O2": -1.28, "O3": -1.29, "O4": -1.29, "O5": -1.27, "N1": -0.2, "N2": -0.7, "N3": -0.73, "N4": -0.18, "N5": -0.74, "H1": 0.15, "H2": 0.62, "H3": 0.62, "H4": 0.63, "H5": 0.1, "H6": 0.62, "H7": 0.63, "H8": 0.63, "H9": 0.62, "H10": 0.09, "H11": 0.63, "H12": 0.14}, "mean_basin_volumes_Å3": {"Na": 8.4, "C": 9.5, "O": 18.3, "N": 12.9, "H": 3.2}}, "ground_state": {"method": "r²SCAN+rVV10", "program": "our DFT code", "energy_above_hull_meV_per_atom": 233, "magnetic_order": "none"}, "notes_on_the_results": {"notes": ["The remaining notes are on the crystal's structure and ground state.", "Its volume ends 7% smaller than in the measured structure from which it began. The calculation leaves out thermal and zero-point expansion."]}, "run_times": {"this_property": ["Our DFT code, r²SCAN+rVV10 single point with Bader charges (58 atoms, 80 k-points): 42 s on 16 vCPUs (Intel Xeon)."]}}